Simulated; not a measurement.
{"formula": "C14H4O6", "space_group": "P2_1/c", "property": "band gap", "method": {"name": "HSE06, without phonons or spin–orbit coupling, but for the values that name the coupling", "program": "dft", "known_error": ""}, "notes": ["HSE06's band edges were sought on its k-mesh, at points where the ground state's bands lie at or near their edges, and where its own levels pointed to a narrower gap. So a place that symmetry doesn't fix is usually taken from those bands, and is only rough.", "Coordinates of k are in the reciprocal axes of the conventional cell."], "values": {"band_gap_eV": 2.48, "gap_type": "indirect, but nearly direct", "valence_top_at": "near k = (0, 0.4, 0)", "conduction_bottom_at": "zone-boundary point k = (0, 0.5, 0)", "least_direct_gap_eV": 2.5, "least_direct_gap_at": "near k = (0, 0.46, 0)", "band_gap_with_spin_orbit_eV": 2.48}, "structure": {"cell": {"a": 7.824, "b": 5.224, "c": 12.257, "beta": 107.52}, "sites": [["C", "4e", 0.0078, 0.103, 0.4643], ["C", "4e", 0.1328, 0.5807, 0.6868], ["C", "4e", 0.1486, 0.7035, 0.1142], ["C", "4e", 0.1793, 0.2024, 0.4739], ["C", "4e", 0.1963, 0.0877, 0.8983], ["C", "4e", 0.3153, 0.6009, 0.1231], ["C", "4e", 0.3306, 0.1037, 0.553], ["H", "4e", 0.4337, 0.6793, 0.1844], ["H", "4e", 0.4602, 0.1877, 0.5609], ["O", "4e", 0.0377, -0.0108, 0.8251], ["O", "4e", 0.2551, 0.0268, 0.2547], ["O", "4e", 0.3329, -0.0102, 0.895]], "relaxed_in": "r²SCAN+rVV10", "starting_structure": "a measured one from the Crystallography Open Database"}, "ground_state": {"method": "r²SCAN+rVV10", "program": "dft", "energy_above_hull_meV_per_atom": 211, "band_gap_eV": 1.88, "magnetic_order": "none"}, "notes_on_the_results": {"notes": ["At their nearest, the two edges' k-points lie 0.12 Å⁻¹ apart.", "Spin–orbit coupling doesn't change the gap in r²SCAN on this structure, and so is taken not to change HSE06's.", "The remaining notes are on the crystal's structure and ground state.", "Its volume ends 5% smaller than in the measured structure from which it began. The calculation leaves out thermal and zero-point expansion."]}, "run_times": {"this_property": ["HSE06 single point with band energies (48 atoms, 18 k-points, bands at 8 k-points): 23 s on 16 vCPUs (AMD EPYC).", "r²SCAN single point (48 atoms, 18 k-points): 14 s on 4 vCPUs (AMD EPYC).", "r²SCAN single point (48 atoms, 105 k-points): 11 s on 16 vCPUs (AMD EPYC).", "r²SCAN single point with band energies, 3 runs (48 atoms, 18 k-points): from 7 s (bands at 27 k-points) to 17 s (bands at 73 k-points) on 16 vCPUs (AMD EPYC), summing to 34 s.", "r²SCAN+SOC single point with band energies (48 atoms, 18 k-points, with a search for the band edges over many further k-points): 26 s on 16 vCPUs (AMD EPYC).", "Together these used 26 vCPU-minutes.", "Of these, the runs added for a study of the band edges with spin–orbit coupling (methods run: r²SCAN, r²SCAN+SOC) used 20 vCPU-minutes.", "A calculation may also rest on runs that weren't added for it."]}}